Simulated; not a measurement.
{"film": "amorphous In–Ga–Zn oxide (In:Ga:Zn = 3:2:1)", "defect": "one H in an oxygen vacancy", "method": "Plane-wave PAW DFT in VASP 6.6.1, with the potentials In_d, Ga_d_GW, Zn, O and H, at 450 eV, in a periodic amorphous cell of about 72 metal atoms, made self-consistent at the one k-point (¼, ¼, ¼). Each run begins with a rough one in PBEsol, which in a charged cell gives a BRMIX warning, as it starts from neutral atoms. Every run is a single point at a structure that r²SCAN relaxed in our DFT code, in a cell that a learned potential had quenched. A defect's structure is a minimum from a search about one site. It needn't be the lowest there, nor its charge the stable one. The cell has one defect for about 100 O, and a uniform background cancels any charge. Its O are matched to the perfect film's by the least movement, which also names any vacant site, and a distance from the defect is from the nearest of that site and its H. r²SCAN and LAK are meta-GGAs, and HSE06 is a screened hybrid. A shift is a core electron's binding energy, as XPS sees it, less its element's mean in the perfect cell. An initial-state shift has no hole, and is that of the depth of r²SCAN's 1s level, for the metals too. A shift with the hole comes from the cost in total energy of taking an electron from one atom's O 1s, In 3d, Ga 2p or Zn 2p shell and out of the cell, while the valence electrons relax, without spin, and the atoms and the other core electrons are held. That cost less the 1s level's depth is set against its mean over eight O, or two atoms of that metal, drawn at random from the perfect cell, and the difference is added to the initial-state shift. A defect's cell is aligned with the perfect one on the levels of the half of the atoms that lie furthest from the defect. The atoms described are any hydroxyl's O, the nearest metal to any H on metal and, where electrons are trapped, the nearby metal or pair of metals whose spheres gain most s electrons in r²SCAN. Beside an H, those must also match the metals that hold the electrons in our DFT code. If that leaves no O or no metal, the most changed one is added, which is that within 4 Å whose 1s level the defect moves most, up or down. In, Ga and Zn count as bonded to O within 2.65, 2.35 and 2.5 Å, and to H within 2.45, 2.2 and 2.25, and H to O within 1.3.", "film's_making": "The film is modelled by 8 cubic, periodic and stoichiometric cells of 174 atoms, with no surface and no hydrogen of their own. A learned potential cooled each from a melt, at 10 K/ps from 1,900 to 700 K, at no pressure. r²SCAN relaxed the cells to zero pressure, though a cube keeps a shear stress of about 1 GPa, and aged them: it put a vacancy (neutral, and +2) or a proton at each O, or a hydride beside each metal atom, relaxed, undid that and relaxed again, and kept any form that was over 0.04 eV lower with no O–O or metal–metal bond. A wider search can still find lower ones. A sputtered or ALD film isn't made so, and its structure may differ.", "known_errors": "An initial-state shift can have the wrong sign beside a defect: in our first 450 or so defects, r²SCAN's hole added 0.4 to 1.0 eV at a hydroxyl, and took 0.3 to 1.0 eV from a metal with trapped electrons, 0.2 ± 0.1 from a hydride's metal and 0.1 ± 0.2 from an O beside a vacancy. Beside a charged defect that was alone, with no free carriers, the shifts would be roughly 0.2 eV higher for each positive charge and lower for each negative one, which can be 100% of them, and that isn't added. The few drawn atoms leave the zero of the shifts with a hole unsure by about 0.04 eV, or 8% of a shift of 0.5 eV. In five defects' cells, a cutoff of 600 eV or four k-points moved r²SCAN's shifts by at most 0.01 eV, or 2% of their mean size. Between gases, such shifts were within about 5% of those of PySCF with all electrons, though each metal had only two or three gases. No larger cell was tried, and no second code has repeated a film.", "lab_check": "Against hydroxyls' measured O 1s shifts in eight crystalline hydroxides and oxyhydroxides, r²SCAN's were 14% (0.16 eV) off on average, mostly too small, which passes our bar of 25%. LAK's and HSE06's were 12% off. In amorphous InGaZnO₄, ZnGa₂O₄ and ZnAl₂O₄, seven separations of O 1s from a metal's line, less the same in that metal's own oxide, were 92% (0.23 eV) off in r²SCAN, which misses that bar, though the sources themselves scatter by 0.1 to 0.3 eV. The shifts of metal–metal bonds in GaSe and InSe had the right sign and were 33% too small, but are too few for a test. No shift at a vacancy or a hydride was checked.", "series": "XPS shifts: single H atoms in oxygen vacancies in amorphous In–Ga–Zn oxide (In:Ga:Zn = 3:2:1)", "cell": {"name": "cell 3, site 129, from a later search", "atoms_with_no_defect": "In36 Ga24 Zn12 O102", "side_Å": 12.99, "film's_density_g/cm³": 6.15}, "charge": "−1", "hydrogen_is": "H on metal", "metals_about_the_vacant_site_in_the_perfect_film": "InGaZn2", "atoms_within_4_Å_of_the_defect_or_described_below,_by_their_numbers_in_this_cell,_xyz_in_Å": "the vacant site: 1.22 0.40 -0.56; H 173: 0.00 0.00 0.00; Ga 47: -0.04 -0.74 1.44; Zn 60: -1.14 0.46 -1.12; Ga 56: 2.55 -0.79 -0.93; Zn 68: 1.92 1.15 -2.07; In 12: 2.23 1.61 1.22; O 90: 1.63 -1.78 0.44; O 128: 2.27 2.60 -0.64; O 152: -0.05 0.57 -2.74; O 91: -1.15 2.30 -0.46; O 110: -1.43 0.24 2.21; O 101: 1.45 0.01 2.33; O 166: 3.83 0.05 0.57; O 109: -1.07 -2.39 1.28; O 125: -2.69 -0.61 -0.96; Zn 70: -1.53 2.09 1.56; O 117: 0.50 2.80 1.72; Zn 61: -2.79 -2.08 0.23; In 20: 0.51 3.84 -0.16; O 165: 3.79 -1.88 -1.78; In 6: 0.62 -3.60 0.57; O 130: 1.47 -2.02 -3.37; O 98: 2.19 2.08 -3.77; In 34: 3.11 -1.32 2.21; O 106: 4.73 1.57 -1.85", "about_this_form": ["In r²SCAN this form's highest filled level lies over the conduction edge or within 0.3 eV of it, so in a larger cell the band may take its electrons.", "Its H is bonded as at charge +1, and metals nearby trap the two further electrons. Except in Ga-rich films with no In, such forms nearly always lie over their site's form at +1 in HSE06, even with the Fermi level at the conduction edge."], "atoms": [{"line": "O 1s of atom 109", "is": "the most changed O within 4 Å", "neighbours_(and_how_many_O_each_metal_has)": "Ga at 1.95 Å (4 O), Zn at 2.04 Å (4 O), In at 2.20 Å (5 O), In at 2.29 Å (7 O)", "from_the_defect_Å": 2.91, "in_the_perfect_film": "Zn at 1.99 Å (4 O), In at 2.11 Å (6 O), In at 2.17 Å (5 O), Ga at 2.30 Å (5 O)", "moved_from_there_Å": 0.37, "initial-state_shift_in_r²SCAN_eV": 0.27, "of_which_the_change_from_the_perfect_film_eV": 0.32, "shift_with_the_hole_eV": {"r²SCAN": 0.06, "LAK": 0.05, "HSE06": 0.07}}, {"line": "Ga 2p of atom 47", "is": "the nearest metal to an H on metal", "neighbours": "O at 1.87, 1.89, 1.95 and 2.20 Å; H at 1.62 Å; nearest metal Zn at 3.03 Å", "from_the_defect_Å": 1.62, "in_the_perfect_film": "O at 1.86, 1.89, 1.90, 1.94 and 2.30 Å; nearest metal Ga at 3.10 Å", "moved_from_there_Å": 0.84, "initial-state_shift_in_r²SCAN_eV": -0.04, "of_which_the_change_from_the_perfect_film_eV": 0.07, "shift_with_the_hole_eV": {"r²SCAN": -0.23, "LAK": -0.23, "HSE06": -0.24}}, {"line": "Ga 2p of atom 56", "is": "a metal with a share of the trapped electrons", "neighbours": "O at 1.86, 1.93 and 2.14 Å; nearest metal Zn at 2.33 Å", "from_the_defect_Å": 1.82, "in_the_perfect_film": "O at 1.81, 1.83, 1.87 and 1.99 Å; nearest metal In at 3.04 Å", "moved_from_there_Å": 0.53, "s_electrons_gained_in_r²SCAN": 0.16, "initial-state_shift_in_r²SCAN_eV": -0.18, "of_which_the_change_from_the_perfect_film_eV": -0.52, "shift_with_the_hole_eV": {"r²SCAN": -0.68, "LAK": -0.69, "HSE06": -0.76}}, {"line": "Zn 2p of atom 68", "is": "a metal with a share of the trapped electrons", "neighbours": "O at 1.96, 2.06 and 2.16 Å; nearest metal Ga at 2.33 Å", "from_the_defect_Å": 1.83, "in_the_perfect_film": "O at 1.89, 1.94, 2.03 and 2.21 Å; nearest metal In at 2.97 Å", "moved_from_there_Å": 0.49, "s_electrons_gained_in_r²SCAN": 0.08, "initial-state_shift_in_r²SCAN_eV": 0.58, "of_which_the_change_from_the_perfect_film_eV": 0.21, "shift_with_the_hole_eV": {"r²SCAN": -0.05, "LAK": -0.07, "HSE06": -0.15}}], "other_atoms_within_4_Å": {"columns": "the atom (and its neighbours), its distance from the defect in Å, its initial-state shift in r²SCAN, and the change in that from the perfect film, in eV", "rows": ["Zn 60 (3 O and 1 H, was 4 O) 1.66 0.07 0.16", "In 12 (5 O, was 6 O) 2.38 0.10 0.40", "O 90 (In2Ga2, was InGa2) 2.43 -0.15 -0.24", "O 128 (In3Zn) 2.45 0.20 0.27", "O 152 (In2Zn2) 2.53 0.11 0.23", "O 91 (InGaZn2) 2.62 -0.58 -0.02", "O 110 (Ga2Zn) 2.64 -0.26 -0.32", "O 101 (In2Ga) 2.74 -0.23 0.24", "O 166 (In2Ga2) 2.87 0.52 -0.23", "O 125 (InZn2) 2.92 -0.34 -0.05", "Zn 70 (5 O) 3.02 -0.11 -0.06", "O 117 (In3Zn) 3.33 -0.29 0.00", "Zn 61 (4 O) 3.49 0.29 0.08", "In 20 (6 O) 3.54 -0.12 -0.12", "O 165 (In2Ga) 3.65 -0.23 -0.31", "In 6 (5 O) 3.70 0.02 0.07", "O 130 (In3) 3.71 -0.04 0.02", "O 98 (InGaZn2, was GaZn2) 3.76 0.07 0.05", "In 34 (6 O) 3.77 0.17 -0.16", "O 106 (In2Ga) 3.92 -0.06 0.00"]}, "initial-state_shifts_in_r²SCAN_of_the_cell's_101_O": {"mean_change_from_the_perfect_film_of_the_14_within_4_Å_eV": 0.0, "greatest_eV": {"here": 0.61, "at_the_same_sites_in_the_perfect_film": 0.74}, "number_over_+0.8_eV": {"here": 0, "at_the_same_sites_in_the_perfect_film": 0}}, "rough_addition_to_the_shifts_beside_the_defect_if_it_were_alone,_with_no_background_or_free_carriers,_as_a_point_charge_in_the_film's_calculated_static_permittivity_eV": -0.18, "mean_seconds_for_one_hole_on_16_vCPUs,_with_the_last_two_starting_from_r²SCAN's_orbitals": {"the start in PBEsol": 302, "r²SCAN": 452, "LAK": 636, "HSE06": 3475}, "run_times": ["r²SCAN ground state, with core levels and field gradients, in VASP, 2 runs (174 atoms): 583 to 928 s each on 16 vCPUs (AMD EPYC).", "single points with a core hole in r²SCAN, then LAK, then HSE06, in VASP, 4 runs (174 atoms): 4,053 to 5,546 s each on 16 vCPUs (AMD EPYC).", "LAK ground state, with core levels and field gradients, in VASP (174 atoms): 1,116 s on 16 vCPUs (AMD EPYC).", "HSE06 ground state, with core levels and field gradients, in VASP (174 atoms): 3,231 s on 16 vCPUs (AMD EPYC)."]}